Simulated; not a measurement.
{"formula": "C22H26N4O4", "space_group": "P-1", "property": "spin–orbit splittings at the band edges", "method": {"name": "r²SCAN with spin–orbit coupling", "program": "dft", "known_error": "In our tests on 11 semiconductors with no atom heavier than tellurium, r²SCAN's split-off energies were typically 5% under the measured ones (in Carrier and Wei, arXiv:cond-mat/0403409), while its gaps are usually too narrow, and its spin splittings have had only one test against measurement (Sakano et al., arXiv:1205.3005)."}, "notes": ["The bands, and so the gap, were made self-consistent with spin–orbit coupling, with no atom moved.", "The crystal has an inversion, which with time reversal keeps every level twofold, so no band's spins are split.", "Coordinates of k are in the reciprocal axes of the conventional cell.", "The remaining notes are on the crystal's structure and ground state.", "In a crystal of molecules, the gap in r²SCAN+rVV10 was typically 35 to 45% narrower than by G₀W₀ in our tests."], "structure": {"cell": {"a": 7.275, "b": 7.93, "c": 9.275, "alpha": 92.73, "beta": 107.23, "gamma": 105.62}, "sites": [["C", "2i", 0.0433, 0.3546, 0.4452], ["C", "2i", 0.0342, 0.5387, 0.6562], ["C", "2i", 0.0435, 0.2218, 0.0323], ["C", "2i", 0.0773, 0.3925, 0.6003], ["C", "2i", 0.0791, 0.5834, 0.8245], ["C", "2i", 0.2816, 0.4458, 0.1868], ["C", "2i", 0.3244, 0.052, 0.5081], ["C", "2i", 0.3365, 0.9839, 0.3559], ["C", "2i", 0.3638, 0.3519, 0.1094], ["C", "2i", 0.4307, 0.0559, 0.789], ["C", "2i", 0.4459, 0.9782, 0.642], ["H", "2i", 0.0732, 0.2395, 0.4012], ["H", "2i", 0.1066, 0.8637, 0.0271], ["H", "2i", 0.1009, 0.4694, 0.8812], ["H", "2i", 0.1355, 0.3069, 0.6782], ["H", "2i", 0.1675, 0.0177, 0.5053], ["H", "2i", 0.2166, 0.6932, 0.8738], ["H", "2i", 0.2396, 0.0891, 0.8873], ["H", "2i", 0.2532, 0.0434, 0.2645], ["H", "2i", 0.263, 0.8408, 0.3301], ["H", "2i", 0.3466, 0.5636, 0.269], ["H", "2i", 0.3833, 0.1971, 0.5281], ["H", "2i", 0.3745, 0.8347, 0.6268], ["H", "2i", 0.5185, 0.3764, 0.1141], ["O", "2i", 0.2437, 0.0166, 0.7923], ["O", "2i", 0.4247, 0.8492, 0.1084], ["N", "2i", 0.0779, 0.3611, 0.1365], ["N", "2i", 0.214, 0.2124, 0.0134]], "relaxed_in": "r²SCAN+rVV10", "starting_structure": "a measured one from the Crystallography Open Database"}, "values": {"r²SCAN_gap_without_the_coupling_eV": 4.39, "r²SCAN_gap_with_the_coupling_eV": 4.39, "valence_top_at": "zone-boundary point k = (0.5, −0.5, 0)", "conduction_bottom_at": "zone-boundary point k = (0.5, 0, −0.5)", "valence_spin_splitting_meV": 0, "valence_spin_splitting_coefficient_α_eV_Å": 0, "conduction_spin_splitting_meV": 0, "conduction_spin_splitting_coefficient_α_eV_Å": 0}, "ground_state": {"method": "r²SCAN+rVV10", "program": "dft", "energy_above_hull_meV_per_atom": 156, "magnetic_order": "none"}, "notes_on_the_results": {"notes": ["Without the coupling, neither edge is a threefold level that lies clear of the other bands, so no split-off energy is given.", "The remaining notes are on the crystal's structure and ground state.", "Its volume ends 8% smaller than in the measured structure from which it began. The calculation leaves out thermal and zero-point expansion."]}, "run_times": {"this_property": ["r²SCAN single point, 2 runs (56 atoms): 16 s (18 k-points) and 50 s (80 k-points) on 16 vCPUs (Intel Xeon).", "r²SCAN single point with band energies, 3 runs (56 atoms, 18 k-points): from 8 s (bands at 30 k-points) to 20 s (bands at 60 k-points) on 16 vCPUs, summing to 45 s.", "r²SCAN+SOC single point with band energies (56 atoms, 18 k-points, with a search for the band edges over many further k-points): 13 s on 16 vCPUs (AMD EPYC).", "Together these used 33 vCPU-minutes."]}}